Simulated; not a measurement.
{"formula": "Sr2CoInO5", "space_group": "Cmc2_1", "property": "band gap and magnetic moments under pressure", "method": {"name": "r²SCAN+U (U = 2.3 eV on Co), from cells of slightly less and more volume with the shape and atoms relaxed, at 0 K", "program": "dft", "known_error": "In our tests of r²SCAN on nine mostly stiff crystals without moments, the gap's dE/d ln V was on average 1.0 eV from the measured one and its dE/dP 7 meV per GPa, though a soft crystal's error per GPa can be many times that, and those tests say nothing of a magnet's slopes."}, "notes": ["The remaining notes are on the crystal's structure and ground state.", "In our tests on oxides, the gap in r²SCAN with a U missed measured ones by 0.5 eV on average, and was about as often too wide as too narrow.", "r²SCAN+U can choose the wrong magnetic order, or give one to a crystal that really has none."], "caution": "Some of these results are doubtful; see the notes after them.", "structure": {"cell": {"a": 3.363, "b": 13.757, "c": 10.562}, "sites": [["Sr", "4a", 0, 0.1057, 0], ["Sr", "4a", 0, 0.1447, 0.3711], ["Co", "4a", 0, 0.4731, 0.2341], ["In", "4a", 0, 0.2089, 0.6618], ["O", "4a", 0, 0.0463, 0.6494], ["O", "4a", 0, 0.2841, 0.0259], ["O", "4a", 0, 0.3237, 0.2928], ["O", "4a", 0, 0.3672, 0.6822], ["O", "4a", 0, 0.492, 0.8958]], "relaxed_in": "r²SCAN+U (U = 2.3 eV on Co)", "starting_structure": "a calculated one from the Alexandria database"}, "values": {"gap_slope_with_pressure_meV_per_GPa": -6.8, "gap_slope_with_log_volume_eV": 0.59, "least_direct_gap_slope_with_log_volume_eV": 0.26, "log_moment_slope_with_log_volume": 0.06, "hydrostatic_bulk_modulus_GPa": 87.8}, "ground_state": {"method": "r²SCAN+U", "program": "dft", "energy_above_hull_meV_per_atom": 63, "band_gap_eV": 2.12, "magnetic_order": "antiferromagnetic"}, "notes_on_the_results": {"notes": ["With 2% less and more volume (steps of 0.02 in ln V), and the shape and atoms relaxed, in the same magnetic order, the pressure changes by +1.95 and −1.56 GPa, which is a bulk modulus of 87.8 GPa. Each 1% of volume changes a by 0.26%, b by 0.20% and c by 0.54%.", "The r²SCAN+U gap changes by −12 meV when squeezed and by +12 meV when stretched, so dE/d ln V is 0.59 eV and dE/dP is −6.8 meV per GPa.", "The least direct gap changes by −9 meV when squeezed and by +2 meV when stretched, so its dE/d ln V is 0.26 eV and its dE/dP is −3.0 meV per GPa. The two sides differ, so that slope is rough.", "The integral of the spin density's size, which is 0.42 μB per atom, changes by −0.11% when squeezed and by +0.11% when stretched, so d ln m/d ln V is 0.06.", "A slope of under 1 eV in the volume is within the method's error, so even its sign is unsure."]}, "run_times": {"this_property": ["r²SCAN+U relaxation in a fixed cell, 9 runs (36 atoms, 90 k-points, spin-polarised): from 2.0 min (4 steps) to 5.0 min (6 steps) on 16 vCPUs, summing to 24 min.", "r²SCAN+U single point with band energies, 3 runs (36 atoms, 90 k-points, bands at 35 k-points, spin-polarised): 71 to 97 s each on 16 vCPUs (AMD EPYC), summing to 4.3 min.", "Together these used 7.6 vCPU-hours."]}}